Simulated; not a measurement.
{"formula": "SrTiVO5", "space_group": "C2/c", "property": "magnetic ordering temperature, exchange couplings and magnons", "method": {"name": "r²SCAN+U (U = 1.4 eV on Ti and 1 eV on V) fit to collinear orders' energies, with a classical Monte Carlo", "program": "The DFT code and UppASD 6.0.2", "known_error": "On oxides and fluorides with a U it was mostly too low, and came within a quarter of the measured ordering temperature for 7 of 9 in our first test but only 1 of 11 in a second, where it gave 0.1 to 2 times the measured one, and it was far too high for a ferromagnetic iodide."}, "notes": ["These values belong to the calculated collinear order, which may well not be the real one, and another order would have others.", "The couplings are from the energies of collinear orders, with the relaxed crystal held. 19 runs were made, in cells of up to 32 atoms. The k-meshes have 48 to 100 points.", "The model leaves out anisotropy, which can hold a collinear order against a small gain.", "The Curie–Weiss temperature is much rougher than an ordering temperature, and can have the wrong sign where couplings compete.", "A coupling's neighbours are the number of such pairs that an atom of its first site has, on average.", "With the same couplings, quantum spins S would have mean-field and Curie–Weiss temperatures (S + 1)/S times as large as these classical ones.", "With a U the couplings and magnons may still be too strong. Classical spins order too low, which can hide that in the temperature.", "The remaining notes are on the crystal's structure and ground state.", "r²SCAN+U can choose the wrong magnetic order, or give one to a crystal that really has none.", "A U can give moments to a compound with one d electron that really has none, as it does the metal SrVO₃, and VO₂, whose ions really pair."], "caution": "The crystal's structure or ground state is in some doubt; see the notes after the results.", "structure": {"cell": {"a": 6.699, "b": 9.246, "c": 7.217, "beta": 111.82}, "sites": [["Sr", "4e", 0, 0.3263, 0.25], ["Ti", "4a", 0, 0, 0], ["V", "4e", 0, 0.6814, 0.25], ["O", "4e", 0, 0.0593, 0.25], ["O", "8f", 0.0923, 0.2007, 0.6007], ["O", "8f", 0.187, 0.4391, 0.919]], "relaxed_in": "r²SCAN+U (U = 1.4 eV on Ti and 1 eV on V)", "starting_structure": "a calculated one from the Alexandria database"}, "values": {"curie_temperature_K": null, "mean_field_temperature_K": null, "curie_weiss_temperature_K": 7.6, "model_keeps_the_order": false, "magnon_bandwidth_meV": null, "mean_spins_with_what_they_induce_μB": {"V": 1.0}, "chief_couplings": [{"pair": "V–V", "distance_Å": 4.11, "neighbours": 2, "J_meV": 0.83}, {"pair": "V–V", "distance_Å": 4.93, "neighbours": 2, "J_meV": -0.16}, {"pair": "V–V", "distance_Å": 5.71, "neighbours": 4, "J_meV": 0.41}, {"pair": "V–V", "distance_Å": 5.9, "neighbours": 2, "J_meV": 0.08}, {"pair": "V–V", "distance_Å": 6.7, "neighbours": 2, "J_meV": 0.02}, {"pair": "V–V", "distance_Å": 6.91, "neighbours": 2, "J_meV": -0.63}, {"pair": "V–V", "distance_Å": 7.22, "neighbours": 2, "J_meV": 0.02}, {"pair": "V–V", "distance_Å": 7.81, "neighbours": 2, "J_meV": -0.01}, {"pair": "V–V", "distance_Å": 8.17, "neighbours": 4, "J_meV": 0.01}]}, "ground_state": {"method": "r²SCAN+U", "program": "dft", "energy_above_hull_meV_per_atom": 53, "magnetic_order": "ferromagnetic", "kind_of_order_is_decided_in_this_method": false}, "notes_on_the_results": {"notes": ["They are fitted to E = −Σ J e·e over pairs of unit vectors, so a positive J favours parallel spins. There are 9 couplings, out to 8.2 Å, which take in those of longer bonds. The fit has no separate term for one bond within that reach, at 7.15 Å, so its coupling is either missing or taken in by others. The fit misses the energies by 0.00 meV per spin, where those energies span 3.5 meV per spin.", "All of one atom's couplings add up to: V +1.96 meV.", "Cooled in UppASD, the model ends in a spiral with a period of about 32 Å, 0.13 meV per spin below this order. That gain is 11.3% of the cooled state's energy. In that state the V–V pairs at 5.71 Å that are parallel in this order have a mean cosine of +0.62, and the V–V pairs at 6.91 Å that are parallel in this order have a mean cosine of −0.05.", "In a classical Monte Carlo (UppASD) the cooled state orders at 3.4 K, against 8.6 K in mean field. Since that state isn't the collinear order that was calculated, neither of its temperatures is given as a value.", "The remaining notes are on the crystal's structure and ground state.", "The magnetic order is undecided, since the lowest states are too close to rank with confidence.", "The gap depends on the order: in r²SCAN+U and on the same k-points, another state, with opposed spins and no net moment, has a gap that is 0.39 eV wider."]}, "run_times": {"this_property": ["r²SCAN+U single point, 19 runs (spin-polarised): from 11 s (16 atoms, 100 k-points) to 78 s (32 atoms, 60 k-points) on 16 vCPUs, summing to 9.4 min.", "UppASD, classical Heisenberg Monte Carlo temperature scan with the model's ground state (2 spins and 22 couplings per cell, supercells of some thousands of spins): 23 s on 16 vCPUs (AMD EPYC).", "Together these used 2.6 vCPU-hours."]}}